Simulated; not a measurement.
{"formula": "Y2AuSi3", "space_group": "Fmmm", "property": "orbital make-up of the electronic states", "method": {"name": "r²SCAN, with Löwdin's projections of the states", "program": "our DFT code", "known_error": "In our tests on 61 crystals, our DFT code and VASP agreed within 0.05 eV on a centre and 1 point on a share nine times in ten, but another choice of orbitals often changes a share by 10 to 60% of itself, and typically moves a centre by 0.1 eV, or by 0.3 for an early metal's d and 0.7 for a metal's p."}, "notes": ["Our DFT code projects the states on free atoms' orbitals, made orthogonal by Löwdin's method, and our own script averages over energy, so counts and shares are approximate.", "A shell's centre is the mean energy of the middle 80% of its filled states, over all its element's atoms, and its marks are the means around their 10% and 90% points. Its count includes its share of the bonds, so a formally empty shell has one too.", "Energies are from the Fermi level, and states are counted down to −12 eV, or −17 for Y 4d and Si 3p. A shell may have gaps between its marks, so its centre is a mean and needn't be a level. Weight in a distant band can pull a mark far out, and the centre too.", "Densities of states are of both spins, and are converged to about 5%, except beside narrow peaks and in dips. Those at the Fermi level are averaged over about 0.1 eV, so beside a steep edge they take in its tail.", "The rest of the states lies in shells that aren't named, such as most elements' outer s, or in no orbital, as between the atoms. Most metals' empty p shells aren't projected on, so their neighbours' counts and shares take in part of that weight.", "The d shell of Y is wide enough to take in part of the neighbours' states, so its weight in the filled states and at the Fermi level can be too high.", "These states are calculated without spin–orbit coupling, which would split Au 5d."], "structure": {"cell": {"a": 8.143, "b": 8.267, "c": 14.129}, "sites": [["Y", "8f", 0.25, 0.25, 0.25], ["Y", "8h", 0, 0.2433, 0], ["Au", "8i", 0, 0, 0.3331], ["Si", "8i", 0, 0, 0.1639], ["Si", "16n", 0.247, 0, 0.082]], "relaxed_in": "r²SCAN", "starting_structure": "a calculated one from the Open Quantum Materials Database"}, "values": {"filled_shells": {"Y 4d": {"electrons_per_atom": 2.2, "centre_eV": -2.74, "lower_mark_eV": -8.2, "upper_mark_eV": -0.4}, "Au 5d": {"electrons_per_atom": 9.5, "centre_eV": -6.31, "lower_mark_eV": -7.7, "upper_mark_eV": -4.6}, "Si 3p": {"electrons_per_atom": 3.1, "centre_eV": -4.14, "lower_mark_eV": -8.3, "upper_mark_eV": -1.6}}, "states_at_the_fermi_level_per_eV_per_atom": 0.32, "mean_states_per_eV_per_atom_in_ranges_from_the_fermi_level": {"−1.5 to 0 eV": 0.3, "−0.3 to 0 eV": 0.25, "0 to 0.3 eV": 0.32, "0 to 1.5 eV": 0.4}, "shares_at_the_fermi_level_percent": {"Y 4d": 68, "Si 3p": 15, "Au 5d": 4, "the rest": 13}, "states_at_the_fermi_level_per_eV_per_atom_of_its_element": {"Y 4d": 0.65, "Au 5d": 0.077, "Si 3p": 0.094}}, "ground_state": {"method": "r²SCAN", "program": "our DFT code", "energy_above_hull_meV_per_atom": 0, "magnetic_order": "none"}, "notes_on_the_results": {"notes": ["Within 1.5 eV of the Fermi level the density of states, per eV and atom and averaged over about 0.1 eV, is highest (0.66) at +1.40 eV. Within 1.5 eV of the Fermi level it is lowest (0.13) at +0.60 eV."]}, "run_times": {"this_property": ["Our DFT code, r²SCAN single point with density of states (12 atoms, 7×7×7 k-mesh, 12×12×12 k-mesh for the density of states): 34 s on 16 vCPUs (AMD EPYC)."]}}